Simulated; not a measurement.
{"formula": "Cs2ZrIBr5", "space_group": "I4mm", "property": "effective masses", "method": {"name": "r²SCAN+rVV10 without spin–orbit coupling or phonons, as the bare bands' conductivity masses, averaged over each edge's carriers at 300 K", "program": "The DFT code and BoltzTraP2 26.3.1", "known_error": "In our tests against HSE06 with spin–orbit coupling, r²SCAN's mean masses were 8% off for the electrons of 12 semiconductors and 13% off for the holes of nine, which were mostly too light."}, "notes": ["A carrier's mass is the harmonic mean over directions.", "The distance to the next band is the least at one k-point, among the states within 0.1 eV of the edge.", "Spin–orbit coupling on its heavy atoms can change the masses markedly.", "Spin–orbit coupling splits a degenerate valence top, and can make the holes' density-of-states mass lighter.", "Coordinates of k are in the reciprocal axes of the conventional cell.", "The remaining notes are on the crystal's structure and ground state.", "The gap of a halide in r²SCAN+rVV10 is typically 25 to 35% too narrow, by our tests.", "With spin–orbit coupling a gap in r²SCAN+rVV10 is usually too narrow, so it needn't be nearer the real one than the gap without."], "values": {"electron_mass_mₑ": 1.8, "electron_masses_by_direction_mₑ": {"in the ab plane": 2.4, "along c": 1.2}, "electron_density_of_states_mass_mₑ": 5.0, "effective_density_of_conduction_states_at_300_K_per_cm3": 2.8e+20, "conduction_bottom_at": "zone-boundary point k = (0.5, 0.5, 0)", "distance_to_the_next_conduction_band_eV": 0.0, "hole_mass_mₑ": 1.2, "hole_masses_by_direction_mₑ": {"in the ab plane": 1.7, "along c": 0.77}, "hole_density_of_states_mass_mₑ": 2.3, "effective_density_of_valence_states_at_300_K_per_cm3": 8.8e+19, "valence_top_at": "Γ", "distance_to_the_next_valence_band_eV": 0.0}, "structure": {"cell": {"a": 7.752, "c": 10.943}, "sites": [["Cs", "4b", 0, 0.5, 0], ["Zr", "2a", 0, 0, 0.2469], ["I", "2a", 0, 0, 0.51], ["Br", "2a", 0, 0, 0.0067], ["Br", "8c", 0.2399, 0.2399, 0.2515]], "relaxed_in": "r²SCAN+rVV10", "starting_structure": "a calculated one from the Alexandria database"}, "ground_state": {"method": "r²SCAN+rVV10", "program": "dft", "energy_above_hull_meV_per_atom": 7, "magnetic_order": "none"}, "notes_on_the_results": {"notes": ["Two bands meet at the valence top, to within 5 meV."]}, "run_times": {"this_property": ["r²SCAN+rVV10 single point with band energies (9 atoms, 3×3×3 k-mesh, bands at 27 k-points): 24 s on 4 vCPUs (Intel Xeon).", "r²SCAN+rVV10 single point with band energies, 4 runs (9 atoms, 3×3×3 k-mesh): from 14 s (bands at 320 k-points) to 22 s (bands at 147 k-points) on 16 vCPUs, summing to 66 s.", "BoltzTraP2, band interpolation and Boltzmann transport (9 atoms, 6 bands, 402 irreducible k-points): 4 s on 4 vCPUs (AMD EPYC).", "Together these used 19 vCPU-minutes."]}}